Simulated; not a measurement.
{"formula": "Zr6InC", "space_group": "R-3", "property": "magnetic moments under pressure", "method": {"name": "r²SCAN, from cells of slightly less and more volume with the shape and atoms relaxed, at 0 K", "program": "dft", "known_error": "In our tests of r²SCAN on three strongly magnetic metals, the net moment's fall with pressure was within 12% of the measured one in two of them, but three times too small in YFe₂, and in 29 crystals whose d ln m/d ln V was 1 or more, another meta-GGA found no magnetic order in half, and typically differed by a factor of two in the rest."}, "caution": "Some of these results are doubtful; see the notes after them.", "values": {"log_moment_slope_with_log_volume": null, "hydrostatic_bulk_modulus_GPa": 106}, "structure": {"cell": {"a": 8.648, "c": 7.805}, "sites": [["Zr", "18f", 0.0733, 0.245, 0.6616], ["In", "3a", 0, 0, 0], ["C", "3b", 0, 0, 0.5]], "relaxed_in": "r²SCAN", "starting_structure": "a calculated one from the Alexandria database"}, "ground_state": {"method": "r²SCAN", "program": "dft", "energy_above_hull_meV_per_atom": 80, "magnetic_order": "ferromagnetic", "kind_of_order_is_decided_in_this_method": false}, "notes_on_the_results": {"notes": ["With 2% less and more volume (steps of 0.02 in ln V), and the shape and atoms relaxed, in the same magnetic order, the pressure changes by +2.19 and −2.05 GPa, which is a bulk modulus of 106 GPa. Each 1% of volume changes a by 0.34% and c by 0.31%.", "The integral of the spin density's size, which is 0.15 μB per atom, changes by −0.61% when squeezed and by −0.15% when stretched. Those make no single slope, as where the spin state changes. The squeezed side alone gives a d ln m/d ln V of 0.31 and the stretched side −0.08, and neither counts as a result.", "The remaining notes are on the crystal's structure and ground state.", "The magnetic order is undecided, since the lowest states are too close to rank with confidence. DFT often gives a metal weak moments that the real one lacks, so this one's may not be real."]}, "run_times": {"this_property": ["r²SCAN relaxation in a fixed cell, 5 runs (8 atoms, 540 k-points, spin-polarised): from 25 s (1 step) to 62 s (4 steps) on 16 vCPUs (Intel Xeon), summing to 3.6 min."]}}